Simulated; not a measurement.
{"formula": "La2RhRuO8", "space_group": "P-1", "property": "magnetic ground state among collinear orders", "method": {"name": "r²SCAN", "program": "dft", "known_error": "On insulators without a U in our tests, it told rightly whether a magnet has a net moment or is an antiferromagnet in 124 of 135, missed measured ordered moments by 0.4 μB on average, and gave an order to 9 of 22 that really have none. Its competing phases and elements may have used any of our builds. Put on one zero, their energies agreed within 0.13 meV per atom in nine of ten, but about one magnetic run in fifty ended in another state."}, "notes": ["The moments are spins alone, and a site's is that within a sphere whose radius is about 0.4 of its atom's shortest bond. That holds only a third to three quarters of a 4d or 5d ion's spin.", "A label such as O1 counts that element's sites, in the structure's order.", "The ground state leaves out spin–orbit coupling, which is strong on Rh and Ru, and can change or remove the moments, and with them the order and any gap."], "caution": "Some of these results are doubtful; see the notes after them.", "values": {"magnetic_order": "antiferromagnetic", "kind_of_order_is_decided_in_this_method": true, "net_moment_μB_per_formula_unit": 0.0, "site_moments_μB": {"Rh": [0.82, -0.82], "Ru": [1.49, -1.49], "O1": [0.24, -0.24], "O2": [0.16, -0.16, 0.02, -0.02], "O3": [0.18, -0.18], "O4": [0.09, -0.09, 0.0]}, "list_of_orders": [{"order": "the ground state's order (spins opposed in half of the Rh–Ru pairs at 3.02 Å, all of the Rh–Rh pairs at 5.18 Å and none of the Ru–Ru pairs at 5.18 Å)", "energy_meV_per_magnetic_atom": -26}, {"order": "spins opposed in half of the Rh–Ru pairs at 3.02 Å, all of the Rh–Rh pairs at 5.18 Å and all of the Ru–Ru pairs at 5.18 Å", "energy_meV_per_magnetic_atom": -26}, {"order": "spins opposed in half of the Rh–Ru pairs at 3.02 Å, none of the Rh–Rh pairs at 5.18 Å and none of the Ru–Ru pairs at 5.18 Å", "energy_meV_per_magnetic_atom": -25}, {"order": "Rh opposed to Ru (spins opposed in all of the Rh–Ru pairs at 3.02 Å, none of the Rh–Rh pairs at 5.18 Å and none of the Ru–Ru pairs at 5.18 Å)", "energy_meV_per_magnetic_atom": -5.5}, {"order": "parallel spins", "energy_meV_per_magnetic_atom": 0}]}, "structure": {"cell": {"a": 5.176, "b": 6.057, "c": 6.039, "alpha": 76.41, "beta": 75.07, "gamma": 69.93}, "sites": [["La", "2i", 0.3846, 0.3479, 0.8037], ["Rh", "1a", 0, 0, 0], ["Ru", "1b", 0, 0, 0.5], ["O", "2i", 0.2081, 0.6704, 0.0316], ["O", "2i", 0.2156, 0.0689, 0.6814], ["O", "2i", 0.2401, 0.6774, 0.5225], ["O", "2i", 0.232, 0.0601, 0.1857]], "relaxed_in": "r²SCAN", "starting_structure": "a calculated one from the Alexandria database"}, "ground_state": {"method": "r²SCAN", "program": "dft", "energy_above_hull_meV_per_atom": 91}, "notes_on_the_results": {"notes": ["By their coarse meshes of k-points, the list's energies can be several meV off.", "Spins are opposed in half of the Rh–Ru pairs at 3.02 Å.", "This is the lowest state found from 23 collinear starts. The list's distances and energies, per Rh or Ru atom, are from rougher runs with fewer k-points, on one structure close to the final one. With the two compared states relaxed and with the full k-points, this state lies 24 meV per Rh or Ru atom below parallel spins. The list leaves out further states, from −9.2 up.", "In its magnetic order, a distortion shifts atoms by up to 0.02 Å, which is averaged out in the structure that is given.", "Without a U, the gap in r²SCAN of a compound with moments on an open d shell can be several times too narrow."]}}